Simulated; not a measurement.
{"formula": "Ca2AlF7", "space_group": "Pnma", "property": "Bader charges", "method": {"name": "r²SCAN, with Bader's analysis of the density", "program": "our DFT code", "known_error": "In our tests on over 100 crystals, our DFT code's and VASP's mean charges of an element differed by 0.01 e in the median, and by about 0.3 e at most, in perchlorates, where our DFT code's match a calculation with all the electrons."}, "notes": ["A Bader charge is not an oxidation state: in a salt it's usually smaller, and in an alloy it also counts how the atoms share the space.", "Our own script averages the atoms' charges, and gives any maximum of the density on a bond between two like atoms of a non-metal or metalloid to those atoms.", "The remaining notes are on the crystal's structure and ground state.", "The gap of a halide in r²SCAN is typically 25 to 35% too narrow, by our tests."], "structure": {"cell": {"a": 7.677, "b": 6.987, "c": 9.525}, "sites": [["Ca", "4c", 0.1161, 0.25, 0.2415], ["Ca", "4c", 0.3044, 0.25, 0.8936], ["Al", "4c", 0.3118, 0.25, 0.5564], ["F", "4c", 0.0331, 0.25, 0.0088], ["F", "4c", 0.0967, 0.25, 0.6263], ["F", "4c", 0.374, 0.25, 0.1281], ["F", "8d", 0.1294, 0.5712, 0.1853], ["F", "8d", 0.2485, 0.5736, 0.9246]], "relaxed_in": "r²SCAN", "starting_structure": "a measured one from the Crystallography Open Database"}, "values": {"mean_charges_e": {"Ca": 1.71, "Al": 2.64, "F": -0.87}, "mean_basin_volumes_Å3": {"Ca": 11.7, "Al": 3.0, "F": 14.5}}, "ground_state": {"method": "r²SCAN", "program": "our DFT code", "energy_above_hull_meV_per_atom": 1, "magnetic_order": "none"}, "run_times": {"this_property": ["Our DFT code, r²SCAN single point with Bader charges (40 atoms, 72 k-points): 15 s on 16 vCPUs (AMD EPYC)."]}}